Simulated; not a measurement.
{"formula": "YAl3N4", "space_group": "Cm", "property": "a dopant's or impurity's charge states, levels and formation energy", "of": {"defect": "Ta on Al's site", "site": ["Al", "2a", 0.7508, 0, 0.414]}, "series": ["Guests on Al's site in YAl3N4 (Cm)", "Ta on Al's site in different crystals"], "results": {"r²SCAN": {"method": {"name": "r²SCAN supercell at one k-point, searched from several starting structures in PBEsol, corrected for its size, and set against HSE06's band edges, with the energies of the states that are stable or nearly so from a larger supercell of 144 atoms", "program": "VASP 6.6.1 for the supercells and the alignment of the band edges, and our DFT code for the host's permittivities, gap in HSE06 and competing phases, with our own scripts for the search, the relaxations and the size correction", "known_error": "As it's run here, against 33 measured levels of 4d and 5d metals on a site (21 in Si or Ge), this method was 0.18 eV off on average, or 14% of the gap (35% at worst), and mostly too high, where guessing mid-gap is 26% off. Any that it didn't find in the gap (5) count as at its edge. That passed our mark. The tests of the method as it's run here weren't blind: the calculation, and our rules for which values count, were refined after results on those cases had been seen, though nothing was fitted to them. Formation energies were checked only for 8 interstitial 3d metals in Si, and were 0.43 eV (16%) from measured ones on average, and mostly too low.", "formation_energies": "They are VASP's, all lowered by 0.10 eV, which is our DFT code's difference from it on single points at a charge of +2, each with its own elements. That is because VASP's PAW files here are lighter."}, "values": {"host_band_gap_in_HSE06_eV": 3.71, "stable_charges": [2, 1, 0], "transition_levels": [{"charges": "+2/+1", "above_valence_band_eV": 2.92, "below_conduction_band_eV": 0.79}, {"charges": "+1/0", "above_valence_band_eV": 3.4, "below_conduction_band_eV": 0.31}], "formation_energy_with_fermi_level_at_valence_band_top_eV": {"+2": -4.44, "+1": -1.51, "0": 1.89, "-1": 5.61, "-2": 9.69}, "formation_energy_with_fermi_level_in_mid_gap_eV": -0.73, "growth_for_these_energies": {"favours_the_defect": "most", "chemical_potentials_from_elements_at_0_K_eV": {"Ta": -0.38, "Al": -0.94}, "in_equilibrium_with": ["the phases into which the crystal would decompose, in its place", "solid TaN from the Materials Project", "solid AlN from the Materials Project"]}, "unpaired_electrons": {"+2": 0, "+1": 1, "0": 0}}, "bader_charges": {"method": "Bader's partition of r²SCAN's density in our DFT code, on VASP's structures and spins, in units of e. They are usually much smaller than formal charges.", "by_the_cell's_charge": {"+2": {"guest": 2.49, "atom_that_it_replaces": 2.48, "nearest_neighbours": [{"element": "N", "count": 4, "mean_charge": -2.01, "in_the_perfect_crystal": -2.36}]}, "+1": {"guest": 2.13, "atom_that_it_replaces": 2.48, "nearest_neighbours": [{"element": "N", "count": 4, "mean_charge": -2.07, "in_the_perfect_crystal": -2.36}]}, "0": {"guest": 1.76, "atom_that_it_replaces": 2.48, "nearest_neighbours": [{"element": "N", "count": 4, "mean_charge": -2.11, "in_the_perfect_crystal": -2.36}]}}}, "second_code": {"method": "Our DFT code repeated the stable states in r²SCAN as single points on VASP's structures and spins, with its own PAW files and its own energies of the elements. It then searched each for a lower electronic state, with the spin free and the atoms held. The structures, the band edges, any change in a larger supercell and any hydrogen-like estimate are taken from the first calculation, so those aren't checked.", "levels_above_valence_band": {"(+2/+1)": {"VASP_eV": 2.92, "dft_eV": 2.95, "difference_as_percent_of_the_gap": 0.9}, "(+1/0)": {"VASP_eV": 3.4, "dft_eV": 3.42, "difference_as_percent_of_the_gap": 0.3}}, "formation_energy_from_the_elements_in_mid_gap": {"VASP_eV": -0.06, "dft_eV": -0.17}, "search_by_charge": {"+2": "It found no state more than 0.05 eV lower.", "+1": "It found no state more than 0.05 eV lower.", "0": "It found no state more than 0.05 eV lower."}}, "g0w0": {"method": "Our DFT code ran G₀W₀ from r²SCAN, without spin–orbit coupling, on the host's own cell, with a k-mesh of 4×3×4, and on the defect's closed shells, with the supercell's 72 sites and one k-point. A closed shell's quasiparticle gives the level with the atoms held, and our own code corrects that for the cell's size, taking its charge as a point. VASP's energy of the relaxation that follows is added where an electron leaves, and subtracted where one arrives. A level that takes several electrons at once is the mean of its steps. These levels weren't converged in the cell's size or checked against measurements, and a d or f level can depend strongly on the functional from which G₀W₀ starts.", "host's_gap_eV": 4.09, "levels": {"(+2/+1)": {"r²SCAN's_level_as_percent_of_HSE06's_gap": 79, "G₀W₀'s_level_above_its_valence_band_eV": 2.97, "as_percent_of_its_gap": 73, "steps": [{"from_charge": 2, "to_charge": 1, "G₀W₀'s_level_with_the_atoms_held_eV": 3.59, "r²SCAN's_relaxation_energy_eV": 0.71, "change_in_a_larger_supercell_eV": 0.09}]}, "(+1/0)": {"r²SCAN's_level_as_percent_of_HSE06's_gap": 92, "as_percent_of_its_gap": 84, "steps": [{"from_charge": 0, "to_charge": 1, "G₀W₀'s_level_with_the_atoms_held_eV": 2.53, "r²SCAN's_relaxation_energy_eV": 0.78, "change_in_a_larger_supercell_eV": 0.12}]}}}}, "HSE06": {"method": {"name": "HSE06 supercell at one k-point, with the atoms relaxed from where r²SCAN left them after a search in PBEsol, and corrected for its size, with r²SCAN's changes of energy in a larger supercell of 144 atoms", "program": "Our DFT code, after the semilocal runs in VASP 6.6.1, with our own scripts for the search, the relaxations and the size correction", "known_error": "As it's run here, against 33 measured levels of 4d and 5d metals on a site (21 in Si or Ge), this method was 0.12 eV off on average, or 10% of the gap (32% at worst), and mostly too high, where guessing mid-gap is 26% off. Any that it didn't find in the gap (6) count as at its edge. That passed our mark. The tests of the method as it's run here weren't blind: the calculation, and our rules for which values count, were refined after results on those cases had been seen, though nothing was fitted to them."}, "values": {"host_band_gap_eV": 3.73, "stable_charges": [2, 1, 0, -1], "transition_levels": [{"charges": "+2/+1", "above_valence_band_eV": 2.9, "below_conduction_band_eV": 0.83}, {"charges": "+1/0", "above_valence_band_eV": 3.34, "below_conduction_band_eV": 0.39}, {"charges": "0/-1", "above_valence_band_eV": 3.69, "below_conduction_band_eV": 0.04}], "capture_of_a_carrier": {"charge_before": 1, "captures": "hole", "zero_phonon_line_eV": 2.9, "relaxation_energy_eV": 0.88, "mean_phonon_energy_meV": 71, "huang_rhys_factor": 12.4, "classical_barrier_to_nonradiative_capture_eV": 1.17, "emission_peak_if_radiative_eV": 2.02, "emission_width_at_300_K_eV": 0.63}}}, "DD-RSH-CAM": {"method": {"name": "DD-RSH-CAM supercell at one k-point, with the atoms relaxed from where r²SCAN left them after a search in PBEsol, and corrected for its size, with r²SCAN's changes of energy in a larger supercell of 144 atoms", "program": "Our DFT code, after the semilocal runs in VASP 6.6.1, with our own scripts for the search, the relaxations and the size correction", "known_error": "As it's run here, against 31 measured levels of 4d and 5d metals on a site (21 in Si or Ge), this method was 0.17 eV off on average, or 13% of the gap (32% at worst), and mostly too high, where guessing mid-gap is 25% off. Any that it didn't find in the gap (6) count as at its edge. That passed our mark. It gave no value for 2 more. The tests of the method as it's run here weren't blind: the calculation, and our rules for which values count, were refined after results on those cases had been seen, though nothing was fitted to them."}, "values": {"host_band_gap_eV": 4.26, "stable_charges": [2, 1, 0, -1], "transition_levels": [{"charges": "+2/+1", "above_valence_band_eV": 3.34, "below_conduction_band_eV": 0.92}, {"charges": "+1/0", "above_valence_band_eV": 3.81, "below_conduction_band_eV": 0.45}, {"charges": "0/-1", "above_valence_band_eV": 4.19, "below_conduction_band_eV": 0.07}], "capture_of_a_carrier": {"charge_before": 1, "captures": "hole", "zero_phonon_line_eV": 3.34, "relaxation_energy_eV": 0.92, "mean_phonon_energy_meV": 72, "huang_rhys_factor": 12.7, "classical_barrier_to_nonradiative_capture_eV": 1.61, "emission_peak_if_radiative_eV": 2.43, "emission_width_at_300_K_eV": 0.64}}}}, "formation_energy_from_the_elements_in_mid_gap": {"about": "The guest comes from its element at 0 K, and any atom that it replaces returns to its own, so no compound limits their chemical potentials. The Fermi level is in the middle of HSE06's gap, and each method has its own lowest charge there. The elements have r²SCAN's structures and magnetic orders in each method, but for weak moments and moves worth under 0.05 eV, and any change that r²SCAN found in a larger supercell is added in each. Unless it's noted otherwise, the r²SCAN and rev-vdW-DF2 values are VASP's, shifted by our DFT code's difference from it on single points in r²SCAN. The HSE06 value comes from the same code and supercells as its levels, with no dispersion forces. The rev-vdW-DF2 value comes from single points in VASP on r²SCAN's structures and spins, at each charge within 0.5 eV of the lowest in r²SCAN. HSE06's and rev-vdW-DF2's formation energies haven't been checked against measurements. HSE06's value rests on elemental Ta, and a hybrid is poorly suited to a metal with partly filled d bands.", "r²SCAN": {"program": "VASP, shifted towards our DFT code", "charge": 2, "energy_eV": -0.17}, "HSE06": {"program": "our DFT code", "charge": 2, "energy_eV": -0.16, "by_charge_with_fermi_level_at_valence_band_top_eV": {"+2": -3.89, "+1": -0.99, "0": 2.35, "−1": 6.04}}, "rev-vdW-DF2": {"program": "VASP, shifted towards our DFT code", "charge": 2, "energy_eV": 0.33}, "agreement": {"on_the_sign": "they disagree", "spread_eV": 0.5, "spread_as_percent_of_the_mean_size": 227}}, "explaining_quantities": {"about": "These are for the first supercell, and the charges that came out stable, except those whose energy is only an estimate. Each functional relaxes from the last one's structure, and stops once it's predicted to gain under 8 meV more (16 in r²SCAN, after its first step), so distances may be a few hundredths of an Å off its own minimum, or still the last one's. One k-point can split bonds that should be equal, by as much as 6% for a soft centre in a narrow gap, and so a splitting of that size doesn't show a real distortion. A guest's move off its site may be false too. Orbitals are Kohn–Sham ones at the supercell's one k-point, which misses the band edges, and count from that functional's own valence-band top with no correction for the cell's charge, so they aren't transition levels. The nearest atoms needn't all be bonded.", "host_band_edges_on_r²SCAN's_structure_with_the_mean_potentials_aligned": {"r²SCAN": {"valence_band_top_eV": 0.0, "conduction_band_bottom_eV": 2.99}, "HSE06": {"valence_band_top_eV": -0.67, "conduction_band_bottom_eV": 3.04}}, "host_static_permittivity_in_r²SCAN_principal_values": [9.7, 9.8, 11.6], "r²SCAN": {"moments_and_shares": "within VASP's atomic spheres", "nearest_atoms_of_the_replaced_atom_Å": {"N": [1.86, 1.95, 2.0, 2.0]}, "by_charge": {"+2": {"nearest_atoms_Å": {"N": [1.92, 1.94, 2.0, 2.04]}, "guest_off_its_site_Å": 0.07, "largest_move_of_a_host_atom_Å": 0.88, "the_cell's_moment_μB": 0, "highest_filled_orbital": {"eV": -0.11, "percent_on_the_guest": 0}, "lowest_empty_orbital": {"eV": 3.06, "percent_on_the_guest": 57}}, "+1": {"nearest_atoms_Å": {"N": [1.95, 2.0, 2.08, 2.12]}, "guest_off_its_site_Å": 0.16, "largest_move_of_a_host_atom_Å": 0.92, "the_cell's_moment_μB": 1, "moment_on_the_guest_μB": 0.47, "highest_filled_orbital": {"eV": 2.08, "percent_on_the_guest": 55}, "lowest_empty_orbital": {"eV": 3.19, "percent_on_the_guest": 46}}, "0": {"nearest_atoms_Å": {"N": [1.95, 2.05, 2.06, 2.24]}, "guest_off_its_site_Å": 0.24, "largest_move_of_a_host_atom_Å": 0.95, "the_cell's_moment_μB": 0, "highest_filled_orbital": {"eV": 2.24, "percent_on_the_guest": 48}, "lowest_empty_orbital": {"eV": 3.59, "percent_on_the_guest": 48}}}}, "HSE06": {"moments_and_shares": "Hirshfeld's and Voronoi's, in our DFT code", "nearest_atoms_of_the_replaced_atom_Å": {"N": [1.86, 1.95, 2.0, 2.0]}, "by_charge": {"+2": {"nearest_atoms_Å": {"N": [1.91, 1.93, 1.98, 2.02]}, "guest_off_its_site_Å": 0.06, "largest_move_of_a_host_atom_Å": 0.89, "the_cell's_moment_μB": 0, "highest_filled_orbital": {"eV": -0.1, "percent_on_the_guest": 0}, "lowest_empty_orbital": {"eV": 4.03, "percent_on_the_guest": 33}}, "+1": {"nearest_atoms_Å": {"N": [1.93, 1.99, 2.06, 2.1]}, "guest_off_its_site_Å": 0.15, "largest_move_of_a_host_atom_Å": 0.92, "the_cell's_moment_μB": 1, "moment_on_the_guest_μB": 0.54, "highest_filled_orbital": {"eV": 2.48, "percent_on_the_guest": 43}, "lowest_empty_orbital": {"eV": 4.11, "percent_on_the_guest": 27}}, "0": {"nearest_atoms_Å": {"N": [1.93, 2.04, 2.05, 2.23]}, "guest_off_its_site_Å": 0.24, "largest_move_of_a_host_atom_Å": 0.95, "the_cell's_moment_μB": 0, "highest_filled_orbital": {"eV": 2.6, "percent_on_the_guest": 38}, "lowest_empty_orbital": {"eV": 4.46, "percent_on_the_guest": 13}}, "-1": {"nearest_atoms_Å": {"N": [1.93, 2.02, 2.15, 2.29]}, "guest_off_its_site_Å": 0.34, "largest_move_of_a_host_atom_Å": 1.08, "the_cell's_moment_μB": 1, "moment_on_the_guest_μB": 0.59, "highest_filled_orbital": {"eV": 2.59, "percent_on_the_guest": 42}, "lowest_empty_orbital": {"eV": 4.21, "percent_on_the_guest": 24}}}}, "DD-RSH-CAM": {"moments_and_shares": "Hirshfeld's and Voronoi's, in our DFT code", "nearest_atoms_of_the_replaced_atom_Å": {"N": [1.86, 1.95, 2.0, 2.0]}, "by_charge": {"+2": {"nearest_atoms_Å": {"N": [1.9, 1.93, 1.98, 2.01]}, "guest_off_its_site_Å": 0.05, "largest_move_of_a_host_atom_Å": 0.91, "the_cell's_moment_μB": 0, "highest_filled_orbital": {"eV": -0.1, "percent_on_the_guest": 0}, "lowest_empty_orbital": {"eV": 4.78, "percent_on_the_guest": 27}}, "+1": {"nearest_atoms_Å": {"N": [1.93, 1.99, 2.06, 2.1]}, "guest_off_its_site_Å": 0.15, "largest_move_of_a_host_atom_Å": 0.93, "the_cell's_moment_μB": 1, "moment_on_the_guest_μB": 0.56, "highest_filled_orbital": {"eV": 2.58, "percent_on_the_guest": 44}, "lowest_empty_orbital": {"eV": 4.82, "percent_on_the_guest": 22}}, "0": {"nearest_atoms_Å": {"N": [1.93, 2.03, 2.04, 2.23]}, "guest_off_its_site_Å": 0.24, "largest_move_of_a_host_atom_Å": 0.98, "the_cell's_moment_μB": 0, "highest_filled_orbital": {"eV": 2.79, "percent_on_the_guest": 39}, "lowest_empty_orbital": {"eV": 5.13, "percent_on_the_guest": 7}}, "-1": {"nearest_atoms_Å": {"N": [1.93, 2.02, 2.16, 2.3]}, "guest_off_its_site_Å": 0.33, "largest_move_of_a_host_atom_Å": 1.08, "the_cell's_moment_μB": 1, "moment_on_the_guest_μB": 0.61, "highest_filled_orbital": {"eV": 2.72, "percent_on_the_guest": 41}, "lowest_empty_orbital": {"eV": 4.94, "percent_on_the_guest": 21}}}}}, "structure": {"host": {"relaxed_in": "r²SCAN", "relaxed_by": "our DFT code", "cell": {"a": 11.845, "b": 3.271, "c": 5.736, "beta": 118.34}, "sites": [["Y", "2a", 0, 0, 0], ["Al", "2a", 0.2359, 0, 0.8852], ["Al", "2a", 0.4979, 0, 0.4855], ["Al", "2a", 0.7508, 0, 0.414], ["N", "2a", 0.053, 0, 0.6809], ["N", "2a", 0.3036, 0, 0.2896], ["N", "2a", 0.5731, 0, 0.2669], ["N", "2a", 0.7878, 0, 0.784]], "starting_structure": "an ordered model of a disordered alloy, made by putting other elements into a structure from the Materials Project or the Crystallography Open Database and relaxing it with the learned potential PET-OMat"}, "defect_in_r²SCAN": {"supercell_vectors_Å": [[0.0, -9.812, 0.0], [9.133, 0.0, 5.029], [-8.634, -4.906, 5.067]], "the_16_nearest_atoms_from_the_guest_by_charge_Å": {"+2": [["N", -1.79, 0.09, -0.7], ["N", 0.57, -1.65, -0.87], ["N", -0.63, 0.01, 1.9], ["N", 0.92, 1.7, -0.65], ["N", 2.81, 0.05, 1.38], ["Al", 2.77, 1.69, 0.4], ["Y", -1.95, -1.6, -2.09], ["Al", -0.15, -3.28, -0.04], ["Y", 1.33, 0.03, 3.03], ["Al", -1.55, -1.66, 2.41], ["Al", -1.55, 1.71, 2.42], ["Y", -1.93, 1.72, -2.12], ["Al", -3.32, 0.05, 0.42], ["Al", -0.08, 3.36, 0.02], ["Al", 1.11, -1.61, -2.77], ["Al", 1.2, 1.68, -2.75]], "+1": [["N", 0.5, -1.67, -0.87], ["N", -1.92, 0.01, -0.56], ["N", 0.95, 1.77, -0.55], ["N", -0.78, 0.07, 1.97], ["N", 2.82, 0.1, 1.49], ["Y", -1.92, 1.64, -1.97], ["Y", -1.96, -1.6, -2.0], ["Y", 1.22, 0.04, 3.01], ["Al", -0.22, -3.26, 0.02], ["Al", 2.73, 1.73, 0.5], ["Al", 1.06, -1.59, -2.73], ["Al", 1.15, 1.7, -2.66], ["Al", -0.12, 3.36, 0.11], ["Al", -1.62, -1.6, 2.49], ["Al", -1.63, 1.72, 2.49], ["Al", -3.39, 0.04, 0.54]], "0": [["N", 0.51, -1.72, -0.76], ["N", -2.01, -0.03, -0.39], ["N", 0.99, 1.77, -0.38], ["N", -0.87, 0.05, 2.07], ["Y", -1.88, 1.57, -1.84], ["Y", -1.93, -1.58, -1.88], ["Al", 1.08, 1.63, -2.55], ["Y", 1.15, 0.01, 3.02], ["Al", 1.03, -1.6, -2.63], ["Al", -0.24, -3.27, 0.14], ["Al", 2.74, 1.69, 0.65], ["N", 2.88, 0.08, 1.65], ["Al", -0.12, 3.33, 0.23], ["Al", -1.67, -1.61, 2.59], ["Al", -3.44, 0.01, 0.71], ["Al", -1.67, 1.68, 2.6]]}}}, "notes": {"on all the methods": ["Charges from +2 to −4 were calculated, in a supercell of 72 atoms whose images lie 9.8 Å apart. There, at one mean-value k-point, away from Γ, VASP relaxed 165 defect structures with PBEsol, and then, with r²SCAN, the best at each charge that the defect held. A relaxation stops, often at its first step in the second functional, once it is predicted to gain under 4 meV more in the first or 8 meV in the second (16 after its first step), and that gain is counted. One that runs out of steps may have up to 50 meV left. The size correction (after Kumagai and Oba) uses a static permittivity of 9.7 to 11.6 by axis. Of the structures in PBEsol, 32 began from random distortions on the reported site, at charges of +2, +1, 0 and −1. Where PBEsol left other forms near the best there, the lowest few were relaxed in r²SCAN too. That stage, with its finds carried to nearby charges, lowered the first supercell's own state by 0.23 eV at +2, 0.26 eV at +1, 0.16 eV at 0, 0.21 eV at −1 and 0.58 eV at −2. Each of three sites of Al had its own search through the charges. The numbers here are for the site Al3, on which the defect costs least in r²SCAN, to within 0.05 eV, at a charge of 0.", "The levels on the other sites are only for information, and are from r²SCAN's energies in the first supercell, counted from HSE06's valence-band top.", "Only the nearest neighbours are listed, so longer bonds may be left out.", "An element's sites are numbered in the order in which the structure lists them.", "Every value leaves out spin–orbit coupling, which in r²SCAN hardly changes the host's gap. It is strong in the 5d shell of Ta, so any level or spin that involves that shell is less sure.", "The host was relaxed with its symmetry kept. On a coarser k-mesh that both codes took, VASP's gap with the supercell's PAW files differs from our DFT code's in HSE06 by −0.021 eV (−0.6%), and in DD-RSH-CAM by −0.032 eV (−0.8%).", "DD-RSH-CAM's share of exact exchange comes from the electronic permittivity in r²SCAN, and wasn't made self-consistent. Fitted to the screening in the random-phase approximation on r²SCAN's bands, its inverse range is 1.39 Å⁻¹.", "The search can still miss a lower structure. In 91 settled defects of a random sample, twelve further random starting structures at each charge that they held lowered the least energy at some Fermi level by over 0.1 eV in 11, in r²SCAN's first supercell. The median of those falls was 0.4 eV (17% of the gap), and the largest 1.9 eV. Counting unstable charges too, 27 of 424 states fell by over 0.1 eV. This record's values include no such further random structures.", "At a charge of +2, +1, 0 and −1, the stage with random starts replaced the search's earlier state, for a gain of under 0.5 eV. That earlier state didn't go on to any larger supercell or hybrid, where it could be the lower. ", "To scale any error here, 0.1 eV is 2.7% of this crystal's gap in HSE06. The tests and other runs of ours that the methods' notes cite mostly used earlier builds of the programs."], "on r²SCAN": ["Aligned by the mean electrostatic potential, HSE06's valence-band top lies 0.67 eV below r²SCAN's, and its conduction-band bottom 0.05 eV above r²SCAN's, whose gap is 2.99 eV with the supercell's settings. Unless it is said below, a deep level stays put while those edges move, so its depth changes by that edge's shift.", "With r²SCAN, VASP also relaxed the states that are stable or nearly so in a larger supercell, of 144 atoms whose images lie 12.4 Å apart, and corrected them likewise. That changed their energies by −0.10 eV at +2, 0.00 eV at +1, +0.12 eV at 0 and +0.07 eV at −1. The results include those changes, while the structures and the relaxation that follows a capture are the first cell's. Any other charge takes the change of the nearest one that was repeated. Counting from the valence-band top, the first cell alone gave (+2/+1) at 2.83 eV; (+1/0) at 3.28 eV. A still larger cell might move (+1/0) by up to as much again, either way.", "No negative state was found to be stable in the gap (though the crossing (0/−1) lies only 0.01 eV inside the conduction band).", "At a charge of +2, it has 4 N at 1.92 to 2.04 Å, where Al had 4 N at 1.86 to 2.00 Å, and one Al atom has moved 0.9 Å away from the defect's site. At a charge of +1, with one unpaired electron and 64% of the atoms' spin on one Ta, it has 4 N at 1.95 to 2.12 Å, where Al had 4 N at 1.86 to 2.00 Å, and one Al atom has moved 0.9 Å away from the defect's site. At a charge of 0, it has 4 N at 1.95 to 2.24 Å, where Al had 4 N at 1.86 to 2.00 Å, and one Al atom has moved 0.9 Å away from the defect's site.", "These energies put the crystal 276 meV per atom above its competing phases of other formulas, so it is taken as level with them, which narrows the chemical potentials' range or fixes them.", "Of that relaxation, 0.22 eV is the correction for the cell's size, mostly for the ions' polarisation beyond it. The motion and its forces are only those within the cell. By the forces that set off that motion, the phonons' mean energy is 70 meV, and so the Huang–Rhys factor is 13. That makes the band 0.59 eV wide at half its height in the cold, and 0.63 eV at 300 K. The two states' parabolas cross 1.1 eV up, which is the classical barrier to capture without light. Any error in HSE06's gap passes into these energies. Stiff modes rule the phonons' mean energy, so the Huang–Rhys factor is a lower bound. This isn't the light of a transition within Ta's own d or f shells, which wasn't calculated. The hole is taken from its band's edge, though by this method it first traps itself in this crystal, by perhaps 0.18 eV, which would lower the zero-phonon line by as much. In our tests of an earlier version of this method in GaN, emission peaks were 0.15 to 0.9 eV too low, or 4 to 26% of its gap.", "Where Ta has a partly filled d or f shell, its levels are less sure, since r²SCAN misplaces such a shell.", "With the Fermi level at the valence-band top, the formation energy is 14.08 eV at a charge of −3 and 18.66 eV at −4. By these runs those charges are never stable, and in a larger cell the defect may not keep them.", "N₂ is taken as no richer than at 1000 K and 1 bar, and all else is at 0 K. With the Fermi level less than 2.22 eV above the valence-band top its energy is below zero, so it would form until it had pushed the Fermi level back. No growth is in equilibrium with so unstable a crystal. ", "HSE06 often makes so wide a gap too narrow, by a few tenths of an eV or, in the widest, by over 2 eV, so levels may lie further from one edge or both than is given, and one just inside the true gap may be missed. The edges' error also passes into the formation energies of charged states, and of those with a shallow or localised carrier.", "The chemical potentials rest on energies at 0 K in r²SCAN, by our DFT code, of the elements, the host and any competing phases, each relaxed within its symmetry and searched for lower magnetic states in small cells. Those phases were picked from lists of known and predicted crystals by earlier calculations and learned potentials' estimates, so one may have been missed. Unmeasured cells that seem to be only the host with a little of the guest weren't counted.", "The formation energy depends only on the difference between the two chemical potentials, and other pairs may give the same."], "on HSE06": ["Our DFT code then relaxed the perfect cell and ten of the defect's structures in HSE06, on the same lattice. The perfect cell's atoms moved by up to 0.01 Å, which gained 0.02 eV, and the defect's structures were given the same moves beforehand. The valence-band top and the gap of 3.73 eV are HSE06's by our DFT code for the crystal's own cell, whose atoms were relaxed likewise, but on a k-mesh and with its symmetry kept. That widened the gap by 0.02 eV.", "At each structure's end our DFT code searched for a lower electronic state, with the net spin free. The atoms were held in that search, so it can miss a state that is lower only once they have moved. For the states that count it found none more than 0.03 eV lower.", "With r²SCAN, VASP also relaxed the states that are stable or nearly so in a larger supercell, of 144 atoms whose images lie 12.4 Å apart, and corrected them likewise. That changed their energies by −0.10 eV at +2, 0.00 eV at +1, +0.12 eV at 0 and +0.07 eV at −1. HSE06 wasn't run in that cell, and its energies at those charges are given the same changes. A still larger cell might move a level by up to as much again, either way. Any other charge takes the change of the nearest one that was repeated.", "As the Fermi level rises through the gap, the defect's charge goes from +2 to +1, then 0, then −1. (+2/+1) lies 2.90 eV above the valence-band top and 0.83 eV below the conduction-band bottom. (+1/0) lies 3.34 eV above the valence-band top and 0.39 eV below the conduction-band bottom. (0/−1) lies 3.69 eV above the valence-band top and 0.04 eV below the conduction-band bottom.", "At a charge of +2, it has 4 N at 1.91 to 2.02 Å, where Al had 4 N at 1.86 to 2.00 Å, and one Al atom has moved 0.9 Å away from the defect's site. At a charge of +1, with one unpaired electron and 53% of the atoms' spin on one Ta, it has 4 N at 1.93 to 2.10 Å, where Al had 4 N at 1.86 to 2.00 Å, and one Al atom has moved 0.9 Å away from the defect's site. At a charge of 0, it has 4 N at 1.93 to 2.23 Å, where Al had 4 N at 1.86 to 2.00 Å, and one Al atom has moved 1.0 Å away from the defect's site. At a charge of −1, with one unpaired electron and 58% of the atoms' spin on one Ta, it has 4 N at 1.93 to 2.29 Å, where Al had 4 N at 1.86 to 2.00 Å, and lies 0.3 Å off the site, and one N atom has moved 1.1 Å off its site.", "The defect's own relaxation in HSE06 gained 0.04 eV at +2, 0.03 eV at +1, 0.03 eV at 0, 0.01 eV at −1, 0.02 eV at −2, 0.01 eV at −3 and 0.01 eV at −4.", "At a charge of +1 the defect can capture a hole from the valence-band top, which frees 2.90 eV. The atoms then move, by 2.5 amu^½ Å in mass-weighted distance, and give 0.88 eV to phonons, so the emission peaks at 2.02 eV. Of that relaxation, 0.23 eV is the correction for the cell's size, mostly for the ions' polarisation beyond it. The motion and its forces are only those within the cell. By the forces that set off that motion, the phonons' mean energy is 71 meV, and so the Huang–Rhys factor is 12. That makes the band 0.59 eV wide at half its height in the cold, and 0.63 eV at 300 K. The two states' parabolas cross 1.2 eV up, which is the classical barrier to capture without light. Any error in HSE06's gap passes into these energies. Stiff modes rule the phonons' mean energy, so the Huang–Rhys factor is a lower bound. This isn't the light of a transition within Ta's own d or f shells, which wasn't calculated. This hybrid's light, as it's calculated here, wasn't checked against measurement.", "Where Ta has a partly filled d or f shell, its levels are less sure, since its starting structures and spins come from semilocal functionals, and a hybrid too can misplace such a shell.", "The level (0/−1) lies so near the conduction-band bottom that the charge −1 may not be stable. HSE06 often makes so wide a gap too narrow, by a few tenths of an eV or, in the widest, by over 2 eV, so levels may lie further from one edge or both than is given, and one just inside the true gap may be missed."], "on DD-RSH-CAM": ["Our DFT code then relaxed the perfect cell and ten of the defect's structures in DD-RSH-CAM, on the same lattice. The perfect cell's atoms moved by up to 0.01 Å, which gained 0.03 eV, and the defect's structures were given the same moves beforehand. The valence-band top and the gap of 4.26 eV are DD-RSH-CAM's by our DFT code for the crystal's own cell, whose atoms were relaxed likewise, but on a k-mesh and with its symmetry kept. That widened the gap by 0.04 eV. DD-RSH-CAM's share of exact exchange falls from 100% at short range to 20% at long range, which is the inverse of the crystal's electronic permittivity, and is half way between at 0.3 Å.", "At each structure's end our DFT code searched for a lower electronic state, with the net spin free. The atoms were held in that search, so it can miss a state that is lower only once they have moved. For the states that count it found none more than 0.03 eV lower.", "With r²SCAN, VASP also relaxed the states that are stable or nearly so in a larger supercell, of 144 atoms whose images lie 12.4 Å apart, and corrected them likewise. That changed their energies by −0.10 eV at +2, 0.00 eV at +1, +0.12 eV at 0 and +0.07 eV at −1. DD-RSH-CAM wasn't run in that cell, and its energies at those charges are given the same changes. A still larger cell might move a level by up to as much again, either way. Any other charge takes the change of the nearest one that was repeated.", "As the Fermi level rises through the gap, the defect's charge goes from +2 to +1, then 0, then −1. (+2/+1) lies 3.34 eV above the valence-band top and 0.92 eV below the conduction-band bottom. (+1/0) lies 3.81 eV above the valence-band top and 0.45 eV below the conduction-band bottom. (0/−1) lies 4.19 eV above the valence-band top and 0.07 eV below the conduction-band bottom.", "That puts (+2/+1) 0.79 eV and (+1/0) 0.31 eV below HSE06's conduction-band bottom.", "At a charge of +1, with one unpaired electron and 55% of the atoms' spin on one Ta, it has 4 N at 1.93 to 2.10 Å, where Al had 4 N at 1.86 to 2.00 Å, and one Al atom has moved 0.9 Å away from the defect's site. At a charge of 0, it has 4 N at 1.93 to 2.23 Å, where Al had 4 N at 1.86 to 2.00 Å, and one Al atom has moved 1.0 Å away from the defect's site. At a charge of −1, with one unpaired electron and 60% of the atoms' spin on one Ta, it has 4 N at 1.93 to 2.30 Å, where Al had 4 N at 1.86 to 2.00 Å, and lies 0.3 Å off the site, and one N atom has moved 1.1 Å off its site.", "The defect's own relaxation in DD-RSH-CAM gained 0.05 eV at +2, 0.04 eV at +1, 0.05 eV at 0, 0.02 eV at −1, 0.02 eV at −2, 0.02 eV at −3 and 0.03 eV at −4.", "At a charge of +1 the defect can capture a hole from the valence-band top, which frees 3.34 eV. The atoms then move, by 2.5 amu^½ Å in mass-weighted distance, and give 0.92 eV to phonons, so the emission peaks at 2.43 eV. Of that relaxation, 0.24 eV is the correction for the cell's size, mostly for the ions' polarisation beyond it. The motion and its forces are only those within the cell. By the forces that set off that motion, the phonons' mean energy is 72 meV, and so the Huang–Rhys factor is 13. That makes the band 0.61 eV wide at half its height in the cold, and 0.64 eV at 300 K. The two states' parabolas cross 1.6 eV up, which is the classical barrier to capture without light. Any error in DD-RSH-CAM's gap passes into these energies. Stiff modes rule the phonons' mean energy, so the Huang–Rhys factor is a lower bound. This isn't the light of a transition within Ta's own d or f shells, which wasn't calculated. This hybrid's light, as it's calculated here, wasn't checked against measurement.", "Where Ta has a partly filled d or f shell, its levels are less sure, since its starting structures and spins come from semilocal functionals, and a hybrid too can misplace such a shell.", "The level (0/−1) lies so near the conduction-band bottom that the charge −1 may not be stable."]}, "run_times": ["HSE06 single point, with a search for lower states, in our DFT code, 2 runs (72 atoms): 175 to 195 s each on 8 vCPUs (AMD EPYC, Intel Xeon).", "HSE06 relaxation, with a search for lower states, in our DFT code, 11 runs (72 atoms): 117 to 1,796 s each on 8 vCPUs (AMD EPYC, Intel Xeon).", "HSE06 band edges of the host in our DFT code (8 atoms): 15 s on 16 vCPUs (AMD EPYC).", "HSE06 relaxation of the host's own cell in our DFT code (8 atoms): 34 s on 8 vCPUs (AMD EPYC).", "HSE06 band edges of the host in our DFT code (8 atoms): 35 s on 8 vCPUs (Intel Xeon).", "DD-RSH-CAM single point, with a search for lower states, in our DFT code, 2 runs (72 atoms): 191 to 261 s each on 8 vCPUs (AMD EPYC, Intel Xeon).", "DD-RSH-CAM relaxation, with a search for lower states, in our DFT code, 11 runs (72 atoms): 179 to 2,429 s each on 8 vCPUs (AMD EPYC, Intel Xeon).", "DD-RSH-CAM band edges of the host in our DFT code (8 atoms): 25 s on 16 vCPUs (AMD EPYC).", "DD-RSH-CAM relaxation of the host's own cell in our DFT code (8 atoms): 42 s on 8 vCPUs (AMD EPYC).", "DD-RSH-CAM band edges of the host in our DFT code (8 atoms): 39 s on 8 vCPUs (AMD EPYC).", "HSE06 single point of a reference in our DFT code, 2 runs (1 atoms): 12 to 34 s each on 8 vCPUs (AMD EPYC).", "r²SCAN single point, with a search for lower states, in our DFT code, 4 runs (72 atoms): 29 to 200 s each on 8 vCPUs (AMD EPYC, Intel Xeon).", "r²SCAN single point of a reference in our DFT code, 2 runs (1 atoms): 3 to 5 s each on 8 vCPUs (AMD EPYC).", "G₀W₀ of the host in our DFT code (8 atoms): 34 s on 16 vCPUs (Intel Xeon).", "G₀W₀ of a doped supercell in our DFT code, 2 runs (72 atoms): 110 to 120 s each on 16 vCPUs (AMD EPYC)."]}